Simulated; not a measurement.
{"formula": "LaPd3PtB", "space_group": "P6/mmm", "property": "optical response and colour of a metal", "method": {"name": "r²SCAN", "program": "dft", "known_error": "In our tests on 21 metals, its reflectance near 633 nm missed the measured one by 4 percentage points in the median, but by 19 to 28 in copper, TiN and AuAl₂, and in an earlier test by 38 in VN."}, "notes": ["The spectrum is that of independent particles, without local fields or spin–orbit coupling. The free electrons' damping isn't calculated, but taken as 0.1 eV. The transitions between bands are smeared by 0.1 eV, and their lifetimes, which would smooth peaks and dips, are left out.", "A reflectance is a flat surface's at normal incidence, and the colour is that of its mirror reflection in daylight. They and ε are means over polarisations. The film is free-standing and has that mean ε, and the sunlight is AM1.5G. The sphere is far smaller than the wavelength, and a value for a range is a mean over photon energy.", "r²SCAN misplaces the f levels of La, so the transitions from or to them are unreliable.", "The lowest plasmon is taken as the first energy at which ε₁ rises through zero with an ε₂ under 2, or under 5 if that zero is sharp. The strongest peak of energy loss can lie far higher. Over 8 eV ε₁ often grazes zero, so the plasmon can be many eV wide, and another zero could have counted. Its energy hasn't been tested against measurement."], "structure": {"cell": {"a": 5.477, "c": 7.64}, "sites": [["La", "1a", 0, 0, 0], ["La", "1b", 0, 0, 0.5], ["Pd", "6i", 0.5, 0, 0.303], ["Pt", "2c", "1/3", "2/3", 0], ["B", "2d", "1/3", "2/3", 0.5]], "relaxed_in": "r²SCAN", "starting_structure": "a calculated one from the Open Quantum Materials Database"}, "values": {"unscreened_plasma_energy_of_free_electrons_eV": 3.74, "least_unscreened_plasma_energy_over_polarisations_eV": 2.29, "polarisation_of_plasmon_and_onset": "along c", "lowest_plasmon_eV": 21.42, "interband_onset_eV": null, "reflectance_percent": {"450 nm": 53, "550 nm": 56, "633 nm": 56, "650 nm": 55}, "permittivity_at_633_nm": {"ε1": 1.4, "ε2": 22}, "interband_ε2": {"0.5 eV": 46, "0.75 eV": 30, "1 eV": 29, "1.25 eV": 34, "1.5 eV": 28, "2 eV": 22, "3 eV": 15, "5 eV": 7.7}, "colour_CIELAB": {"L*": 79, "a*": 1, "b*": 2, "C*": 2}, "sunlight_absorbed_by_an_opaque_piece_percent": 42, "daylight_through_a_10_nm_film_percent": 22, "width_of_hyperbolic_range_eV": 0.0, "absorption_of_a_small_sphere_in_water_um2_per_um3": {"400 to 700 nm": 14, "700 to 1350 nm": 4.6}, "mean_interband_ε2_from_800_to_2500_nm": 31}, "ground_state": {"method": "r²SCAN", "program": "dft", "energy_above_hull_meV_per_atom": 34, "magnetic_order": "none"}, "notes_on_the_results": {"notes": ["The free electrons' plasma energy is 3.74 eV (2.3 across c and 5.6 along c). The plasmon is given for light polarised along c, where the crystal conducts best. That polarisation's ε₁ first rises through zero at 1.01 eV, but with an ε₂ of 27 that is too damped to count as a plasmon. The lowest zero that is sharp, or has little loss, is the plasmon at 21.42 eV.", "For light polarised along c, the ε₂ of the transitions between bands is already over 1 at 0.3 eV, the lowest energy that is looked at, so no onset is given. A clear window, in which it stays under 1 just above the plasmon, is looked for only where the plasmon lies under 5 eV.", "At 633 nm, by axis, ε is 6.7 + 22i across c and −9.1 + 23i along c. Depending on the polarisation, it reflects 51% across c and 64% along c, a contrast of 13 points.", "The absorption of a small sphere of it in water has no strong, clear peak between 0.5 and 5 eV, but rises to 61 μm² per μm³ by 5 eV. The sphere's plasmon needs ε₁ near −3.5 and a small ε₂.", "From 1.28 eV to 2.89 eV, ε₁ is negative for one polarisation and positive for another, and that is the widest of several such stretches. But to count as hyperbolic it has to be larger in size than ε₂ in both, and no such range is 0.05 eV wide. Within that stretch it comes nearest at 1.92 eV, where ε is 6.6 + 21i across c and −9.2 + 24i along c."]}, "run_times": {"this_property": ["r²SCAN single point with independent-particle optics (12 atoms, 384 k-points, 211 bands, k·p interpolation between the k-points): 3.1 min on 4 vCPUs (AMD EPYC)."]}}